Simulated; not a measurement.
{"formula": "Am5As2O10Cl", "space_group": "C2/m", "property": "magnetic ground state among collinear orders", "method": {"name": "r²SCAN", "program": "dft", "known_error": "On compounds of Ce, Yb and the actinides in our tests, it told rightly whether a magnet has a net moment or is an antiferromagnet in 29 of 41, and gave moments to 30 of 43 that have no magnetic order."}, "notes": ["The moments are spins alone, and a site's is that within a sphere whose radius is about 0.4 of its atom's shortest bond.", "A label such as Am1 counts that element's sites, in the structure's order.", "The values with spin–orbit coupling rest on a further run, with no atom moved and the spins started along c. All the others leave it out.", "Nearly all the compounds of Am from which the hull is built are copies of like elements' compounds, so a missing competing phase is likelier than usual.", "A partly filled 5f shell has several states in r²SCAN, and a calculation can end in one that is up to 0.1 eV per atom above the lowest, with another gap and another ranking of the magnetic orders. In our tests against measurement, r²SCAN bound trivalent americium too weakly, by about 0.8 eV for each Am atom, and tetravalent by 0.4. So it can make americium divalent where it really isn't.", "The moments on americium are the spins alone, without the orbital moment. In trivalent americium, the usual kind, the orbital moment cancels the spin, so americium may really have no moment.", "r²SCAN puts the filled 5f levels of americium too high and the empty ones too low, so the real gap may be much wider than r²SCAN's, as it was by 1.5 to 2 eV in our tests of three dioxides.", "The ground state's band edges weren't searched for again with spin–orbit coupling, so its gap with that may be too wide. The ground state's two gaps alone don't show whether spin–orbit coupling has inverted the bands.", "With spin–orbit coupling a gap in r²SCAN is usually too narrow, unless the bands are inverted, so it needn't be nearer the real one than the gap without."], "caution": "Some of these results are doubtful; see the notes after them.", "values": {"magnetic_order": "antiferromagnetic", "kind_of_order_is_decided_in_this_method": true, "net_moment_μB_per_formula_unit": 0.0, "site_moments_μB": {"Am1": [5.49, -5.49], "Am2": [5.42, -5.42], "Am3": [5.35, -5.35], "O2": [0.04, -0.04]}, "with_spin_orbit": {"sizes_of_spin_moments_μB": {"Am": 5.23}}, "without_it_on_the_same_k_points": {"sizes_of_spin_moments_μB": {"Am": {"from": 5.35, "to": 5.49}}}, "list_of_orders": [{"order": "the ground state's order (spins opposed in all of the Am2–Am3 pairs at 3.70 Å, all of the Am2–Am2 pairs at 3.72 Å, all of the Am3–Am3 pairs at 3.74 Å, none of the Am1–Am2 pairs at 3.82 Å, all of the Am2–Am2 pairs at 6.71 Å and all of the Am3–Am3 pairs at 6.74 Å)", "energy_meV_per_magnetic_atom": -2.1}, {"order": "spins opposed in all of the Am2–Am3 pairs at 3.70 Å, all of the Am2–Am2 pairs at 3.72 Å, none of the Am3–Am3 pairs at 3.74 Å, none of the Am1–Am2 pairs at 3.82 Å, none of the Am2–Am2 pairs at 6.71 Å and none of the Am3–Am3 pairs at 6.74 Å", "energy_meV_per_magnetic_atom": -0.6}, {"order": "spins opposed in none of the Am2–Am3 pairs at 3.70 Å, none of the Am2–Am2 pairs at 3.72 Å, all of the Am3–Am3 pairs at 3.74 Å, none of the Am1–Am2 pairs at 3.82 Å, all of the Am2–Am2 pairs at 6.71 Å and all of the Am3–Am3 pairs at 6.74 Å", "energy_meV_per_magnetic_atom": -0.6}, {"order": "parallel spins", "energy_meV_per_magnetic_atom": 0}]}, "structure": {"cell": {"a": 12.445, "b": 5.609, "c": 9.016, "beta": 116.75}, "sites": [["Am", "2a", 0, 0, 0], ["Am", "4i", 0.2498, 0, 0.864], ["Am", "4i", 0.4985, 0, 0.2919], ["As", "4i", 0.2141, 0, 0.3909], ["O", "4i", 0.3565, 0, 0.3943], ["O", "8j", 0.1213, 0.252, 0.9165], ["O", "8j", 0.1403, 0.2362, 0.245], ["Cl", "2c", 0, 0, 0.5]], "relaxed_in": "r²SCAN", "starting_structure": "a guess, made by putting other elements into another crystal's structure, with its cell estimated from like compounds, by learned potentials and a fit to DFT's volumes"}, "ground_state": {"method": "r²SCAN", "program": "dft", "energy_above_hull_meV_per_atom": 1}, "notes_on_the_results": {"notes": ["By their coarse meshes of k-points, the list's energies can be several meV off.", "Spins are opposed in all of the Am2–Am3 pairs at 3.70 Å and in all of the Am2–Am2 pairs at 3.72 Å. The pairs that Cl bridges at over 140° are Am–Cl–Am at 6.71 Å (180°) and 6.74 Å (180°), all opposed.", "This is the lowest state found from 30 collinear starts. The list's distances and energies, per Am, are from rougher runs with fewer k-points, on the structure relaxed from parallel spins. With the two compared states relaxed and with the full k-points, this state lies 2.3 meV per Am below parallel spins. The list leaves out further states, from −0.3 up."]}}